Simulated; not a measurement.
{"formula": "LiMnNp2O8", "space_group": "Cmmm", "property": "electric field gradients and quadrupole couplings", "method": {"name": "r²SCAN+U (U = 1.7 eV on Mn and 1 eV on Np)", "program": "dft", "known_error": "In our tests on 74 crystals, none a known magnet or with a U, 83 quadrupole couplings lay typically 10% from the measured ones, but small ones can be far off, and in four salts with nearly degenerate d orbitals Fe's Mössbauer splittings were mostly 1.6 to 3 times too large."}, "notes": ["The gradients are for atoms at rest. Vzz is the tensor's principal value of largest size. A coupling is the size of eQVzz/h, for the isotope's tabulated quadrupole moment Q (Stone, IAEA, INDC(NDS)-0833, 2021). A site's number counts its element's sites in the structure's order.", "Spin–orbit coupling is left out, which can move the gradients at and beside Np. In our tests it moved some heavy elements' by next to nothing, and Bi's in Bi₂Se₃ by over half.", "The gradients are those of the magnetic state, whose order, uneven filling of the orbitals or slight distortion can give a site a gradient or an asymmetry that the structure's symmetry forbids. Where it makes a site's atoms differ, the largest is given. An NQR line leaves out the hyperfine field of that order, which would split it.", "The remaining notes are on the crystal's structure and ground state.", "The ground state's moments on neptunium are the spins alone, without the orbital moments that spin–orbit coupling brings. The real moments on neptunium, and their order, may be quite different, or they may vanish.", "In our tests on oxides, the gap in r²SCAN with a U missed measured ones by 0.5 eV on average, and was about as often too wide as too narrow.", "r²SCAN+U can choose the wrong magnetic order, or give one to a crystal that really has none."], "caution": "The crystal's structure or ground state is in some doubt; see the notes after the results.", "structure": {"cell": {"a": 6.471, "b": 6.436, "c": 6.971}, "sites": [["Li", "2a", 0, 0, 0], ["Mn", "2d", 0, 0, 0.5], ["Np", "4l", 0, 0.5, 0.2459], ["O", "4i", 0, 0.3069, 0], ["O", "4j", 0, 0.2902, 0.5], ["O", "8o", 0.2061, 0, 0.2619]], "relaxed_in": "r²SCAN+U (U = 1.7 eV on Mn and 1 eV on Np)", "starting_structure": "a calculated one from the Alexandria database"}, "values": {"sites": {"Li": {"Vzz_1e21_V_per_m2": -0.186, "asymmetry": 0.4, "isotope": "7Li", "quadrupole_coupling_size_MHz": 0.18, "highest_NQR_line_MHz": 0.092}, "Mn": {"Vzz_1e21_V_per_m2": 0.87, "asymmetry": 0.29, "Vzz_axis": "along b (towards a neighbouring O)", "isotope": "55Mn", "quadrupole_coupling_size_MHz": 6.92, "highest_NQR_line_MHz": 2.04}, "Np": {"Vzz_1e21_V_per_m2": null}, "O1": {"Vzz_1e21_V_per_m2": -4.6, "asymmetry": 0.36, "isotope": "17O", "quadrupole_coupling_size_MHz": 2.85, "highest_NQR_line_MHz": 0.834}, "O2": {"Vzz_1e21_V_per_m2": -6.88, "asymmetry": 0.77, "isotope": "17O", "quadrupole_coupling_size_MHz": 4.26, "highest_NQR_line_MHz": 1.17}, "O3": {"Vzz_1e21_V_per_m2": 5.31, "asymmetry": 0.19, "isotope": "17O", "quadrupole_coupling_size_MHz": 3.29, "highest_NQR_line_MHz": 0.98}}}, "ground_state": {"method": "r²SCAN+U", "program": "dft", "energy_above_hull_meV_per_atom": 73, "magnetic_order": "antiferromagnetic"}, "notes_on_the_results": {"notes": ["In 10²¹ V/m², Vzz comes out as −75.0 (asymmetry 0.28) at Np. That isn't given as a value, since the f shell may be partly filled, and this calculation can't be relied on for which of its orbitals are filled.", "By Löwdin's projections, Mn's d orbitals hold 4.98 electrons, and dxy + dx²−y² − (dxz + dyz)/2 − dz² is +0.37, with z along the axis of Vzz. These counts move charge from anions to cations, so they compare only between sites with like neighbours, and to about 0.03 electron. A positive imbalance makes Vzz more positive, but uneven p orbitals, which aren't counted, often outweigh it.", "The remaining notes are on the crystal's structure and ground state.", "The electrons with a U may settle in several states, and this is the lowest that a search found in this cell."]}, "run_times": {"this_property": ["r²SCAN+U single point with electric field gradients (24 atoms, 128 k-points, spin-polarised): 24 s on 16 vCPUs (Intel Xeon).", "r²SCAN+U single point (24 atoms, 128 k-points, spin-polarised): 27 s on 16 vCPUs (Intel Xeon).", "Together these used 14 vCPU-minutes."]}}